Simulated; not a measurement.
{"formula": "ZrCo2", "space_group": "Fd-3m", "property": "relaxed structure and ground state", "method": {"name": "PBE+D3", "program": "dft", "in_general": "The crystal is relaxed with density functional theory in a plane-wave PAW code, using PBE+D3, with spin. That is PBE, a GGA functional, with the D3(BJ) correction for dispersion forces. DFT starts from a learned potential's guess (PET-MAD or PET-OMat) where that lies near the starting structure, and from the starting structure too where the guess goes far. A few collinear magnetic orders are tried wherever a moment survives, and the relaxation keeps the starting symmetry unless such an order lowers it. All this is at 0 K, for perfectly ordered crystals, without zero-point energy, spin–orbit coupling or a Hubbard U."}, "notes": ["This is the lowest state found from six collinear starts."], "values": {"volume_Å3_per_atom": 13.23, "density_g_per_cm3": 8.75, "formation_energy_eV_per_atom": -0.368, "band_gap_eV": 0.0, "magnetic_order": "none"}, "structure": {"origin_choice": 2, "cell": {"a": 6.822}, "sites": [["Zr", "8a", 0.125, 0.125, 0.125], ["Co", "16d", 0.5, 0.5, 0.5]], "relaxed_in": "PBE+D3", "starting_structure": "a measured one from the Crystallography Open Database", "before_relaxation": {"space_group": "Fd-3m", "origin_choice": 2, "cell": {"a": 6.933}, "sites": [["Zr", "8a", 0.125, 0.125, 0.125], ["Co", "16d", 0.5, 0.5, 0.5]]}}, "measured": ["Measured at an unlisted temperature: a = 6.933 Å (Journal of Alloys and Compounds 356, 69, 2003; COD 1532069). The relaxed volume is 4.7% smaller."], "notes_on_the_results": {"notes": ["Relaxed ZrCo₂: space group Fd-3m, 6 atoms in the primitive cell, 13.23 Å³ per atom, 8.75 g/cm³", "Neighbours: Zr has 12 Co at 2.83 Å and 4 Zr at 2.95 Å. Co has 6 Co at 2.41 Å and 6 Zr at 2.83 Å [icosahedron].", "Formation energy: −0.368 eV per atom, from hcp Zr (space group P6_3/mmc) and ferromagnetic hcp Co (space group P6_3/mmc).", "Magnetism: no moments.", "Band gap (PBE+D3): none, so it is a metal. The density of states at the Fermi level, averaged over about 0.1 eV, is 1.28 per eV per atom."]}, "run_times": {"this_calculation": ["PBE+D3 single point, 13 runs: from 3 s (6 atoms, 432 k-points, spin-polarised, light settings) to 44 s (12 atoms, 216 k-points, spin-polarised, light settings) on 4 vCPUs, summing to 2.4 min.", "PBE+D3 relaxation (6 atoms, 8×8×8 k-mesh, 5 steps): 5 s on 4 vCPUs (AMD EPYC).", "PBE+D3 single point with band energies (6 atoms, 8×8×8 k-mesh, bands at 108 k-points): 4 s on 4 vCPUs (AMD EPYC).", "s-dftd3, D3 dispersion energies at several volumes (6 atoms): 1 s on 4 vCPUs (AMD EPYC).", "Together these used 10 vCPU-minutes."]}}